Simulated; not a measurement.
{"formula": "Sc4TiAu5", "space_group": "P4/mmm", "property": "optical response and colour of a metal", "method": {"name": "r²SCAN", "program": "dft", "known_error": "In our tests on 21 metals, its reflectance near 633 nm missed the measured one by 4 percentage points in the median, but by 19 to 28 in copper, TiN and AuAl₂, and in an earlier test by 38 in VN."}, "notes": ["The spectrum is that of independent particles, without local fields or spin–orbit coupling. The free electrons' damping isn't calculated, but taken as 0.1 eV. The transitions between bands are smeared by 0.1 eV, and their lifetimes, which would smooth peaks and dips, are left out.", "A reflectance is a flat surface's at normal incidence, and the colour is that of its mirror reflection in daylight. They and ε are means over polarisations. The film is free-standing and has that mean ε, and the sunlight is AM1.5G. The sphere is far smaller than the wavelength, and a value for a range is a mean over photon energy. The dip is the lowest clear local minimum from 390 to 750 nm, and its place is only rough.", "r²SCAN puts the filled d bands of Au too high, so any transitions from them begin too low, in a true metal by some tenths of an eV. These are the figures of the magnetic order that is given, and can change much with that order. The plasma energy and colour can be far off if the moments are false.", "The lowest plasmon is taken as the first energy at which ε₁ rises through zero with an ε₂ under 2, or under 5 if that zero is sharp. The strongest peak of energy loss can lie far higher. Over 8 eV ε₁ often grazes zero, so the plasmon can be many eV wide, and another zero could have counted. Its energy hasn't been tested against measurement.", "The remaining notes are on the crystal's structure and ground state.", "r²SCAN can give a metal moments that are too large, or that the real one lacks, and can choose the wrong order."], "caution": "The crystal's structure or ground state is in some doubt; see the notes after the results.", "values": {"unscreened_plasma_energy_of_free_electrons_eV": 5.27, "least_unscreened_plasma_energy_over_polarisations_eV": 5.03, "polarisation_of_plasmon_and_onset": "none, as they are those of the mean ε", "lowest_plasmon_eV": 11.92, "interband_onset_eV": null, "reflectance_percent": {"450 nm": 28, "550 nm": 35, "633 nm": 50, "650 nm": 52}, "permittivity_at_633_nm": {"ε1": -3.5, "ε2": 6.7}, "dip_in_reflectance": {"wavelength_nm": 490, "reflectance_percent": 27}, "interband_ε2": {"0.5 eV": 64, "0.75 eV": 25, "1 eV": 14, "1.25 eV": 10, "1.5 eV": 9.0, "2 eV": 6.1, "3 eV": 7.0, "5 eV": 7.5}, "plasmonic_quality_−ε1/ε2_at_633_nm": 0.52, "colour_CIELAB": {"L*": 67, "a*": 12, "b*": 12, "C*": 17}, "sunlight_absorbed_by_an_opaque_piece_percent": 41, "daylight_through_a_10_nm_film_percent": 56, "width_of_hyperbolic_range_eV": 0.0, "absorption_of_a_small_sphere_in_water_um2_per_um3": {"400 to 700 nm": 27, "700 to 1350 nm": 8.2}, "mean_interband_ε2_from_800_to_2500_nm": 20}, "structure": {"cell": {"a": 3.379, "c": 16.598}, "sites": [["Sc", "2g", 0, 0, 0.1932], ["Sc", "2g", 0, 0, 0.3979], ["Ti", "1a", 0, 0, 0], ["Au", "1d", 0.5, 0.5, 0.5], ["Au", "2h", 0.5, 0.5, 0.0946], ["Au", "2h", 0.5, 0.5, 0.2964]], "relaxed_in": "r²SCAN", "starting_structure": "a calculated one from the Alexandria database"}, "ground_state": {"method": "r²SCAN", "program": "dft", "energy_above_hull_meV_per_atom": 42, "magnetic_order": "ferromagnetic", "kind_of_order_is_decided_in_this_method": false}, "notes_on_the_results": {"notes": ["The free electrons' plasma energy is 5.27 eV (5.4 across c and 5.0 along c). The mean ε₁ first rises through zero at 2.30 eV, but with an ε₂ of 5.6 that is too damped to count as a plasmon. The lowest zero that is sharp, or has little loss, is the plasmon at 11.92 eV.", "Up to 8 eV, the mean ε₂ of the transitions between bands has a local peak of 16 at 5.7 eV. It is already over 1 at 0.3 eV, the lowest energy that is looked at, so no onset is given. A clear window, in which it stays under 1 just above the plasmon, is looked for only where the plasmon lies under 5 eV.", "At 633 nm, depending on the polarisation, it reflects 48% across c and 54% along c, a contrast of 6 points.", "Between 0.5 and 5 eV, a small sphere of it in water absorbs with its most prominent peak at 2.12 eV, where its cross-section for each volume is 34 μm² per μm³ and ε is −2.3 + 5.9i for the polarisation that absorbs most. The sphere's plasmon needs ε₁ near −3.5 and a small ε₂.", "From 2.28 eV to 2.35 eV, ε₁ is negative for one polarisation and positive for another, and that is the widest of several such stretches. But to count as hyperbolic it has to be larger in size than ε₂ in both, and no such range is 0.05 eV wide. Within that stretch it comes nearest at 2.32 eV, where ε is 0.41 + 5.6i across c and −0.37 + 5.3i along c.", "The remaining notes are on the crystal's structure and ground state.", "The magnetic order is undecided, since the lowest states are too close to rank with confidence."]}, "run_times": {"this_property": ["r²SCAN single point with independent-particle optics (10 atoms, 484 k-points, 242-point k-mesh for the optics, 161 bands, k·p interpolation between the k-points, spin-polarised): 65 s on 16 vCPUs (AMD EPYC)."]}}